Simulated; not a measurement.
{"formula": "K2MnSn3O8", "space_group": "R3m", "property": "electric field gradients and quadrupole couplings", "method": {"name": "r²SCAN+U (U = 1.7 eV on Mn)", "program": "dft", "known_error": "In our tests on 74 crystals, none a known magnet or with a U, 83 quadrupole couplings lay typically 10% from the measured ones, but small ones can be far off, and in four salts with nearly degenerate d orbitals Fe's Mössbauer splittings were mostly 1.6 to 3 times too large."}, "notes": ["The gradients are for atoms at rest. Vzz is the tensor's principal value of largest size. A coupling is the size of eQVzz/h, for the isotope's tabulated quadrupole moment Q (Stone, IAEA, INDC(NDS)-0833, 2021). A site's number counts its element's sites in the structure's order.", "Spin–orbit coupling is left out, which can move the gradients at and beside Sn. In our tests it moved some heavy elements' by next to nothing, and Bi's in Bi₂Se₃ by over half.", "The gradients are those of the magnetic state, whose order, uneven filling of the orbitals or slight distortion can give a site a gradient or an asymmetry that the structure's symmetry forbids. Where it makes a site's atoms differ, the largest is given. An NQR line leaves out the hyperfine field of that order, which would split it.", "The remaining notes are on the crystal's structure and ground state.", "In our tests on oxides of divalent Mn or Ni, the gap in r²SCAN with a U was mostly too narrow, by up to 1.8 eV.", "r²SCAN+U can choose the wrong magnetic order, or give one to a crystal that really has none."], "caution": "Some of these results are doubtful; see the notes after them.", "structure": {"cell": {"a": 6.365, "c": 19.548}, "sites": [["K", "3a", 0, 0, 0], ["K", "3a", 0, 0, 0.3537], ["Mn", "3a", 0, 0, 0.5187], ["Sn", "9b", 0.1659, 0.8341, 0.8327], ["O", "3a", 0, 0, 0.2218], ["O", "3a", 0, 0, 0.7772], ["O", "9b", 0.16, 0.84, 0.1144], ["O", "9b", 0.1791, 0.8209, 0.5556]], "relaxed_in": "r²SCAN+U (U = 1.7 eV on Mn)", "starting_structure": "a calculated one from the Alexandria database"}, "values": {"sites": {"K1": {"Vzz_1e21_V_per_m2": -4.7, "asymmetry": 0.0, "isotope": "39K", "quadrupole_coupling_size_MHz": 6.86, "highest_NQR_line_MHz": 3.43}, "K2": {"Vzz_1e21_V_per_m2": -5.16, "asymmetry": 0.0, "isotope": "39K", "quadrupole_coupling_size_MHz": 7.52, "highest_NQR_line_MHz": 3.76}, "Mn": {"Vzz_1e21_V_per_m2": 6.14, "asymmetry": 0.0, "Vzz_axis": "along c", "isotope": "55Mn", "quadrupole_coupling_size_MHz": 49.0, "highest_NQR_line_MHz": 14.7}, "Sn": {"Vzz_1e21_V_per_m2": 11.9, "asymmetry": 0.06}, "O1": {"Vzz_1e21_V_per_m2": -5.56, "asymmetry": 0.0, "isotope": "17O", "quadrupole_coupling_size_MHz": 3.44, "highest_NQR_line_MHz": 1.03}, "O2": {"Vzz_1e21_V_per_m2": -5.56, "asymmetry": 0.0, "isotope": "17O", "quadrupole_coupling_size_MHz": 3.44, "highest_NQR_line_MHz": 1.03}, "O3": {"Vzz_1e21_V_per_m2": 6.16, "asymmetry": 0.73, "isotope": "17O", "quadrupole_coupling_size_MHz": 3.81, "highest_NQR_line_MHz": 1.05}, "O4": {"Vzz_1e21_V_per_m2": -5.63, "asymmetry": 0.99, "isotope": "17O", "quadrupole_coupling_size_MHz": 3.49, "highest_NQR_line_MHz": 0.924}}}, "ground_state": {"method": "r²SCAN+U", "program": "dft", "energy_above_hull_meV_per_atom": 29, "magnetic_order": "antiferromagnetic"}, "notes_on_the_results": {"notes": ["By Löwdin's projections, Mn's d orbitals hold 5.24 electrons, and dxy + dx²−y² − (dxz + dyz)/2 − dz² is +0.04, with z along the axis of Vzz. These counts move charge from anions to cations, so they compare only between sites with like neighbours, and to about 0.03 electron. A positive imbalance makes Vzz more positive, but uneven p orbitals, which aren't counted, often outweigh it.", "Where the asymmetry is near 1, Vzz's sign and axis say little."]}, "run_times": {"this_property": ["r²SCAN+U single point with electric field gradients (28 atoms, 100 k-points, spin-polarised): 69 s on 16 vCPUs (Intel Xeon).", "r²SCAN+U single point (28 atoms, 100 k-points, spin-polarised): 79 s on 16 vCPUs (Intel Xeon).", "Together these used 39 vCPU-minutes."]}}